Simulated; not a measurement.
{"formula": "Ca3Fe2Si3O12", "space_group": "Ia-3d", "property": "relaxed structure and ground state", "method": {"name": "vdW-DF2", "program": "VASP 6.6.1", "in_general": "The crystal is relaxed with density functional theory in VASP, a plane-wave PAW code, using vdW-DF2, a nonlocal van der Waals functional, with spin. DFT starts from a learned potential's guess (PET-MAD or PET-OMat) where that lies near the starting structure, and from the starting structure too where the guess goes far. A few collinear magnetic orders are tried wherever a moment survives, and the relaxation keeps the starting symmetry unless such an order lowers it. All this is at 0 K, for perfectly ordered crystals, without zero-point energy, spin–orbit coupling or a Hubbard U. VASP gives the energies, forces and stresses, and our own optimiser moves the atoms and the cell, with the stress corrected for the finite cutoff.", "caveats": ["This functional's exchange is a GGA's, which makes a magnetic insulator's gap far too narrow, or closes it. In our test rev-vdW-DF2 gave NiCl₂ 1.0 eV, where HSE06 gave 4.2."]}, "notes": ["This functional's exchange is a GGA's, which makes a magnetic insulator's gap far too narrow, or closes it. In our test rev-vdW-DF2 gave NiCl₂ 1.0 eV, where HSE06 gave 4.2."], "structure": {"cell": {"a": 12.321}, "sites": [["Ca", "24c", 0.125, 0, 0.25], ["Fe", "16a", 0, 0, 0], ["Si", "24d", 0.375, 0, 0.25], ["O", "96h", 0.0396, 0.0494, 0.6567]], "relaxed_in": "vdW-DF2", "starting_structure": "a measured one from the Crystallography Open Database", "before_relaxation": {"space_group": "Ia-3d", "cell": {"a": 12.064}, "sites": [["Ca", "24c", 0.125, 0, 0.25], ["Fe", "16a", 0, 0, 0], ["Si", "24d", 0.375, 0, 0.25], ["O", "96h", 0.0393, 0.0486, 0.6554]]}}, "values": {"volume_Å3_per_atom": 11.69, "density_g_per_cm3": 3.61, "formation_energy_eV_per_atom": -2.821, "band_gap_eV": 0.77, "least_direct_gap_eV": 0.77, "magnetic_order": "antiferromagnetic", "net_spin_moment_μB_per_formula_unit": 0.0, "largest_atomic_spin_moment_μB": 3.84}, "measured": ["Measured at an unlisted temperature: a = 12.064 Å (Pilati et al., Acta Crystallographica B, 1996; COD 2101484). The relaxed volume is 6.5% larger. In the measured cell, the relaxed fractional coordinates put every atom within 0.02 Å of its measured place."], "notes_on_the_results": {"notes": ["Relaxed Ca₃Fe₂Si₃O₁₂: space group Ia-3d, 80 atoms in the primitive cell, 11.69 Å³ per atom, 3.61 g/cm³", "Neighbours: Ca has 8 O (4 at 2.41 and 4 at 2.55 Å). Fe has 6 O at 2.08 Å [FeO₆ octahedron]. Si has 4 O at 1.67 Å [SiO₄ tetrahedron, angles 102 to 113°]. O has 1 Si at 1.67 Å, 1 Fe at 2.08 Å (Si–O–Fe 133°) and 2 Ca at 2.41 and 2.55 Å. The shortest Ca–Si distance is 3.08 Å, Ca–Fe 3.44 Å, Fe–Si 3.44 Å, Ca–Ca 3.77 Å and Si–Si 3.77 Å.", "Formation energy: −2.821 eV per atom, from fcc Ca (space group Fm-3m), ferromagnetic bcc Fe (space group Im-3m), Si (space group Fd-3m) and O₂ molecules.", "Magnetism: antiferromagnetic, with no net moment. Spins are opposed in half of the Fe–Fe pairs at 5.34 Å and in 2/3 at 6.16 Å. The moments within atomic spheres, whose radii are about 0.4 of each atom's shortest bond and so grow with it, are Fe ±3.84, O ±0.10 μB. A doubled cell would be over our limit of 80 atoms, so spins that are one cell apart were parallel in every start.", "This is the lowest state found from five collinear starts. On the structure relaxed from parallel spins, rougher runs with fewer k-points give the states these energies in meV per Fe, by the share of Fe–Fe pairs that are opposed: this order (half at 5.34 Å), −20; all at 5.34 Å, −19.5; parallel, 0; no moments, +795. With the full k-points, and relaxed only where that promised a gain, this state lies 20 meV per Fe below parallel spins. Relaxing this order promised next to no gain, so its structure is the one to which the parallel start relaxed. In the list, the state at +795 is a metal.", "Band gap (vdW-DF2): 0.77 eV, direct, at Γ."]}, "run_times": {"this_calculation": ["The learned potential PET-OMat, first guess at the structure, which DFT may not use (80 atoms): 8 s on 4 vCPUs (Intel Xeon).", "VASP, vdW-DF2 single point, 11 runs (80 atoms): from 5.6 min (3×3×3 k-mesh, light settings) to 37 min (3×3×3 k-mesh, spin-polarised) on 32 vCPUs, summing to 3.1 h.", "The learned potential PET-OMat, finite-difference Hessian to precondition DFT's relaxation (80 atoms): 12 s on 4 vCPUs (AMD EPYC).", "VASP, vdW-DF2 relaxation (80 atoms, 3×3×3 k-mesh, spin-polarised, 5 steps): 65 min on 32 vCPUs (AMD EPYC).", "VASP, vdW-DF2 single point with band energies (80 atoms, 3×3×3 k-mesh, bands at 70 k-points, spin-polarised): 6.2 h on 32 vCPUs (AMD EPYC).", "Together these used 331 vCPU-hours."]}}